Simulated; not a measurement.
{"formula": "HoFeGe2", "space_group": "P2_1/m", "property": "orbital make-up of the electronic states", "method": {"name": "r²SCAN, with Löwdin's projections of the states", "program": "our DFT code", "known_error": "In our tests on 61 crystals, our DFT code and VASP agreed within 0.05 eV on a centre and 1 point on a share nine times in ten, but another choice of orbitals often changes a share by 10 to 60% of itself, and typically moves a centre by 0.1 eV, or by 0.3 for an early metal's d and 0.7 for a metal's p."}, "notes": ["Our DFT code projects the states on free atoms' orbitals, made orthogonal by Löwdin's method, and our own script averages over energy, so counts and shares are approximate.", "A shell's centre is the mean energy of the middle 80% of its filled states, over all its element's atoms, and its marks are the means around their 10% and 90% points. Its count includes its share of the bonds, so a formally empty shell has one too.", "Energies are from the Fermi level, and states are counted down to −12 eV, or −17 for Ho 5d, Ge 4s and Ge 4p. A shell may have gaps between its marks, so its centre is a mean and needn't be a level. Weight in a distant band can pull a mark far out, and the centre too.", "Densities of states are of both spins, and are converged to about 5%, except beside narrow peaks and in dips. Those at the Fermi level are averaged over about 0.1 eV, so beside a steep edge they take in its tail.", "The rest of the states lies in shells that aren't named, such as most elements' outer s, or in no orbital, as between the atoms. Most metals' empty p shells aren't projected on, so their neighbours' counts and shares take in part of that weight.", "The d shell of Ho is wide enough to take in part of the neighbours' states, so its weight in the filled states and at the Fermi level can be too high.", "The remaining notes are on the crystal's structure and ground state.", "Ho is calculated as trivalent, with its 4f electrons held in the core, so their moment and levels are left out. Its PAW file is pslibrary's, regenerated with an added f projector that was set by agreement with VASP.", "r²SCAN puts the magnetic metals Cr, Fe and Co too low in energy beside many of their compounds, so one that has been made can seem unstable, most of all where that element is among its competing phases.", "r²SCAN can give a metal moments that are too large, or that the real one lacks, and can choose the wrong order."], "caution": "The crystal's structure or ground state is in some doubt; see the notes after the results.", "values": {"filled_shells": {"Ho 5d": {"electrons_per_atom": 2.2, "centre_eV": -2.77, "lower_mark_eV": -8.6, "upper_mark_eV": -0.5}, "Fe 3d": {"electrons_per_atom": 7.0, "centre_eV": -2.11, "lower_mark_eV": -4.1, "upper_mark_eV": -0.6}, "Ge 4s": {"electrons_per_atom": 1.4, "centre_eV": -9.21, "lower_mark_eV": -11.4, "upper_mark_eV": -4.9}, "Ge 4p": {"electrons_per_atom": 2.9, "centre_eV": -3.5, "lower_mark_eV": -7.3, "upper_mark_eV": -1.2}}, "states_at_the_fermi_level_per_eV_per_atom": 0.46, "mean_states_per_eV_per_atom_in_ranges_from_the_fermi_level": {"−1.5 to 0 eV": 0.67, "−0.3 to 0 eV": 0.47, "0 to 0.3 eV": 0.39, "0 to 1.5 eV": 0.45}, "shares_at_the_fermi_level_percent": {"Fe 3d": 43, "Ho 5d": 25, "Ge 4p": 23, "Ge 4s": 3, "the rest": 6}, "states_at_the_fermi_level_per_eV_per_atom_of_its_element": {"Ho 5d": 0.47, "Fe 3d": 0.8, "Ge 4s": 0.03, "Ge 4p": 0.21}}, "structure": {"cell": {"a": 4.304, "b": 4.171, "c": 8.246, "beta": 103.33}, "sites": [["Ho", "2e", 0.1435, 0.25, 0.2162], ["Fe", "2e", 0.3711, 0.25, 0.6231], ["Ge", "2e", 0.414, 0.25, 0.9054], ["Ge", "2e", 0.8018, 0.25, 0.4999]], "relaxed_in": "r²SCAN", "starting_structure": "a calculated one from the Materials Project"}, "ground_state": {"method": "r²SCAN", "program": "our DFT code", "energy_above_hull_meV_per_atom": 89, "magnetic_order_without_4f_moments": "antiferromagnetic"}, "notes_on_the_results": {"notes": ["Within 1.5 eV of the Fermi level the density of states, per eV and atom and averaged over about 0.1 eV, is highest (0.86) at −0.55 eV. Within 1.5 eV of the Fermi level it is lowest (0.32) at +0.30 eV.", "The remaining notes are on the crystal's structure and ground state.", "The crystal's relaxation began in space group Cmcm with 8 atoms in the primitive cell, and didn't keep that symmetry.", "Against the structure on which the magnetic orders were first compared, the lowest one's relaxation strains the crystal by up to 3.4% and shifts atoms by up to 0.26 Å."]}, "run_times": {"this_property": ["Our DFT code, r²SCAN single point with density of states (16 atoms, 225 k-points, 1,024-point k-mesh for the density of states, spin-polarised): 1.8 min on 16 vCPUs (AMD EPYC)."]}}